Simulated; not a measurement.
{"formula": "HfNbO4", "space_group": "P2_1/c", "property": "electric field gradients and quadrupole couplings", "method": {"name": "r²SCAN", "program": "dft", "known_error": "In our tests on 74 crystals, none a known magnet or with a U, 83 quadrupole couplings lay typically 10% from the measured ones, but small ones can be far off, and in four salts with nearly degenerate d orbitals Fe's Mössbauer splittings were mostly 1.6 to 3 times too large."}, "notes": ["The gradients are for atoms at rest. Vzz is the tensor's principal value of largest size. A coupling is the size of eQVzz/h, for the isotope's tabulated quadrupole moment Q (Stone, IAEA, INDC(NDS)-0833, 2021). A site's number counts its element's sites in the structure's order.", "Spin–orbit coupling is left out, which can move the gradients at and beside Hf. In our tests it moved some heavy elements' by next to nothing, and Bi's in Bi₂Se₃ by over half.", "The gradients are those of the magnetic state, whose order, uneven filling of the orbitals or slight distortion can give a site a gradient or an asymmetry that the structure's symmetry forbids. Where it makes a site's atoms differ, the largest is given. An NQR line leaves out the hyperfine field of that order, which would split it.", "The remaining notes are on the crystal's structure and ground state.", "Without a U, r²SCAN can turn an insulating oxide or halide with moments into a metal.", "r²SCAN can give a metal moments that are too large, or that the real one lacks, and can choose the wrong order."], "caution": "Some of these results are doubtful; see the notes after them.", "values": {"sites": {"Hf": {"Vzz_1e21_V_per_m2": 20.3, "asymmetry": 0.14, "isotope": "177Hf", "quadrupole_coupling_size_MHz": 1653, "highest_NQR_line_MHz": 354}, "Nb": {"Vzz_1e21_V_per_m2": -5.5, "asymmetry": 0.37, "Vzz_axis": "towards a neighbouring O", "isotope": "93Nb", "quadrupole_coupling_size_MHz": 42.6, "highest_NQR_line_MHz": 7.01}, "O1": {"Vzz_1e21_V_per_m2": 2.26, "asymmetry": 0.11, "isotope": "17O", "quadrupole_coupling_size_MHz": 1.4, "highest_NQR_line_MHz": 0.418}, "O2": {"Vzz_1e21_V_per_m2": 2.18, "asymmetry": 0.49, "isotope": "17O", "quadrupole_coupling_size_MHz": 1.35, "highest_NQR_line_MHz": 0.389}}}, "structure": {"cell": {"a": 5.768, "b": 4.784, "c": 5.791, "beta": 112.54}, "sites": [["Hf", "2a", 0, 0, 0], ["Nb", "2d", 0.5, 0, 0.5], ["O", "4e", 0.1505, 0.1946, 0.346], ["O", "4e", 0.3512, 0.7058, 0.6484]], "relaxed_in": "r²SCAN", "starting_structure": "a calculated one from the Alexandria database"}, "ground_state": {"method": "r²SCAN", "program": "dft", "energy_above_hull_meV_per_atom": 88, "magnetic_order": "antiferromagnetic"}, "notes_on_the_results": {"notes": ["By Löwdin's projections, Nb's d orbitals hold 3.15 electrons, and dxy + dx²−y² − (dxz + dyz)/2 − dz² is −0.26, with z along the axis of Vzz. These counts move charge from anions to cations, so they compare only between sites with like neighbours, and to about 0.03 electron. A positive imbalance makes Vzz more positive, but uneven p orbitals, which aren't counted, often outweigh it.", "At Hf, O1 and O2, a coarser mesh of k-points may change the gradient by up to a quarter, or by 0.04 × 10²¹ V/m² where it is small."]}, "run_times": {"this_property": ["r²SCAN single point with electric field gradients, 2 runs (24 atoms, spin-polarised): 84 s (324 k-points) and 3.0 min (660 k-points) on 16 vCPUs (AMD EPYC).", "r²SCAN single point (24 atoms, 324 k-points, spin-polarised): 2.0 min on 16 vCPUs (AMD EPYC).", "Together these used 1.7 vCPU-hours."]}}